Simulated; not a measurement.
{"formula": "LiPd2Ge", "space_group": "Fm-3m", "property": "relaxed structure and ground state", "method": {"name": "HSEsol", "program": "dft", "in_general": "The crystal is relaxed with density functional theory in a plane-wave PAW code, using HSEsol, a hybrid of PBEsol with a quarter of exact exchange at short range, with spin. DFT starts from a learned potential's guess (PET-MAD or PET-OMat) where that lies near the starting structure, and from the starting structure too where the guess goes far. A few collinear magnetic orders are tried wherever a moment survives, and the relaxation keeps the starting symmetry unless such an order lowers it. All this is at 0 K, for perfectly ordered crystals, without zero-point energy, spin–orbit coupling, a Hubbard U or long-range dispersion forces. Here r²SCAN relaxes each crystal first and searches its magnetic orders. HSEsol then relaxes it again on a coarser k-mesh, and its energy is corrected to the usual mesh by the change that r²SCAN shows between the two. In HSE06, where we tested it, that leaves an error of about 2 meV per atom in an insulator, and up to 20 in a metal. Where both functionals give a crystal no moments and a gap of over 0.15 eV, and r²SCAN shows that the coarser mesh displaces its structure, that is corrected in the same way.", "caveats": ["HSEsol keeps HSE06's screening length, which HSE06's authors chose partly by its agreement with 13 solids' measured band gaps."]}, "notes": ["HSEsol began from r²SCAN's result, and ran on a coarser k-mesh. Its energy is corrected to the usual mesh by the change that r²SCAN shows between the two, which in a metal leaves it uncertain by 5 to 20 meV per atom."], "structure": {"cell": {"a": 5.962}, "sites": [["Li", "4a", 0, 0, 0], ["Pd", "8c", 0.25, 0.25, 0.25], ["Ge", "4b", 0.5, 0.5, 0.5]], "relaxed_in": "HSEsol", "starting_structure": "a calculated one from the Materials Project", "before_relaxation": {"space_group": "Fm-3m", "cell": {"a": 6.024}, "sites": [["Li", "4a", 0, 0, 0], ["Pd", "8c", 0.25, 0.25, 0.25], ["Ge", "4b", 0.5, 0.5, 0.5]]}}, "values": {"volume_Å3_per_atom": 13.24, "density_g_per_cm3": 9.17, "formation_energy_eV_per_atom": -0.723, "band_gap_eV": 0.0, "magnetic_order": "none"}, "notes_on_the_results": {"notes": ["Relaxed LiPd₂Ge: space group Fm-3m, 4 atoms in the primitive cell, 13.24 Å³ per atom, 9.17 g/cm³", "Neighbours: Li has 8 Pd at 2.58 Å and 6 Ge at 2.98 Å. Pd has 4 Ge at 2.58 Å, 4 Li at 2.58 Å and 6 Pd at 2.98 Å. Ge has 8 Pd at 2.58 Å and 6 Li at 2.98 Å.", "Formation energy: −0.723 eV per atom, from bcc Li (space group Im-3m), fcc Pd (space group Fm-3m, ferromagnetic in the lowest state that our search found in HSEsol, unlike the real metal) and Ge (space group Fd-3m).", "Magnetism: no moments. No lower state with moments came from a search in r²SCAN, or from a start with high spins in HSEsol.", "r²SCAN had relaxed the crystal to 13.67 Å³ per atom.", "Band gap (HSEsol): none, so it is a metal."]}, "run_times": {"this_calculation": ["r²SCAN single point, 6 runs (4 atoms): from 5 s (6×6×6 k-mesh, spin-polarised) to 11 s (16×16×16 k-mesh) on 4 vCPUs, summing to 40 s.", "r²SCAN relaxation, 2 runs (4 atoms, 5 steps): 6 s (9×9×9 k-mesh) and 11 s (16×16×16 k-mesh) on 4 vCPUs (AMD EPYC).", "HSEsol single point, 3 runs (4 atoms, 432 k-points): from 19 s to 63 s (spin-polarised) on 16 vCPUs, summing to 1.8 min.", "HSEsol relaxation (4 atoms, 432 k-points, 6 steps): 1.8 min on 16 vCPUs (AMD EPYC).", "Together these used 61 vCPU-minutes."]}}